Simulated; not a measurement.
{"step": "HfCl4* + Si* → HfCl3* + SiCl*", "face": "HfSi(210)", "about": "Part of a network of reactions for the thermal atomic layer deposition of HfSi on itself. The slab was cut from the crystal at rev-vdW-DF2's lattice (a = 6.878, b = 3.778, c = 5.234 Å), and is 6.0 Å thick, with its lowest 42% of atoms held and Si outermost. In rev-vdW-DF2 it had the lowest surface energy of 39 endings of 9 low-index faces that aren't polar, each in its smallest cell, at chemical potentials midway between those of the film's equilibria with its two neighbouring solids. In rev-vdW-DF2's tests of this slab with Cl, CO and an adatom, a finer k-mesh than the energies' moved an energy of adsorption by up to 0.004 eV (0.2%), a wider cell (where the site was the same) by 0.009 eV (0.5%), and more held layers by 0.07 eV (4.1%), where the percentages are of those energies' mean size.", "method": "Plane-wave PAW DFT in our DFT code. rev-vdW-DF2 made the structures and vibrations, from starts that learned potentials proposed, and r²SCAN+rVV10, optB88-vdW and RPBE are single points on those structures. optB88-vdW is close kin to rev-vdW-DF2, so their agreement shows little, and RPBE has no dispersion, so it binds large fragments too weakly. A star marks what is adsorbed. Each fragment is alone in its cell on a clean face, where a film that grows is crowded and rough. Energies are electronic, with no zero-point energy unless they say so. The slab is Hf24Si24, with its lowest 20 atoms held, in a cell of 1.07 nm² by 22.5 Å, with a dipole correction. Its k-mesh is 2×2 shifted for structures and 3×3 for energies, which are extrapolated from a Gaussian smearing of 0.2 eV. Each energy had a search for lower electronic states. rev-vdW-DF2's also tested for a magnet, and the other methods have spin only where it found one. Wavenumbers are with the slab held still, so by the reduced mass the stretch of a bond to one of its atoms is too low, by up to about half where that atom is much the lighter. Reactants and products are each at their lowest found, and apart, from runs that aren't among those timed here. For a metal complex that any cycle doses, a whole silane, H2, O2, O3 and N2O, that is only among the forms in which it lands from the gas. Atoms count as bonded within 1.22 times the sum of their covalent radii plus 0.1 Å, and hollows of different stacking aren't told apart.", "search": "The learned potential PET-MAD began 18 scans and 40 guesses with the bonds half made, and refined the lowest, which it also tried at 24 other places. Another learned potential climbed from 32 copies of the lowest tops. DFT tried 2 of the lowest paths, and a lower one may exist. Moves between sites and conformers are taken to be faster than the step. One calculator jumped between all these structures, which is the likely cause of any warning on its trajectory's energy.", "known_errors": ["Against 15 barriers of small molecules on Ru, Rh, Ir and NiAl, derived from measurements (three are those of functionals that match molecular beams, one of them RPBE), the mean absolute error was 0.41 eV (46% of the mean size) in rev-vdW-DF2, 0.50 (55%) in r²SCAN+rVV10, 0.35 (39%) in optB88-vdW and 0.16 (18%) in RPBE. On average rev-vdW-DF2 put the 7 from the gas 0.56 eV (77%) too low, the 5 splittings on the surface 0.29 eV (31%) too low and the 3 recombinations 0.28 eV (22%) too high. In rev-vdW-DF2, 29 differences between them of over 0.2 eV (0.87 on average) were 58% off, and 86% had the right sign. So rev-vdW-DF2 missed our pass mark (0.2 eV and 25%, with differences under 50% off and 85% right in sign). RPBE met it. Trends between faces are barely tested. No measured case had a halogen, a precursor or a large ligand, or was on Mo or a silicide.", "In all 26 whole reactions that were checked against tabulated enthalpies (of metal halides, carbonyls and RuO₄), all four methods put the way from the gaseous precursor to the film too far uphill, by a mean 1.6 to 1.9 eV a molecule (47% to 57% of the mean size). Their spread doesn't show this error, and how it's shared among the steps is unknown.", "A random 162 steps were searched again on PET-MAD alone, about three times as hard and from another seed. In rev-vdW-DF2 its top was over 0.1 eV lower (about 14% of a typical barrier) in 24, and that much higher in 11. Only 10 of the lower ones were converged saddles that lead to the products, and those were at most 0.5 eV lower.", "As a test of the program alone, VASP made r²SCAN+rVV10 single points on the same structures for 1099 steps of smaller fragments without spin. Its barriers differed from our DFT code's by a mean 0.004 eV (0.6% of their mean size), and by at most 0.03."], "outcome": "The top is a saddle that was converged on DFT's forces, with a negative curvature along its mode. DFT relaxations from its two sides gave the structures before and after it. Those could stop at 0.05 eV/Å, so either may be a shelf and no true minimum.", "top_above_the_reactants_eV": {"r²SCAN+rVV10": 1.63, "optB88-vdW": 1.49, "RPBE": 1.53}, "reaction_energy_eV": {"rev-vdW-DF2": 0.54, "r²SCAN+rVV10": 0.65, "optB88-vdW": 0.49, "RPBE": 0.34, "range": "0.31 eV, 61% of their mean size (0.16 eV without RPBE)", "signs": "agree"}, "rates": {"about": "By transition-state theory, at kT/h over the highest in free energy of the top and the two sides, with no tunnelling, diffusion or count of equivalent paths. Where two fragments meet, a constant is per site, and is to be multiplied by both coverages. The adsorbate's atoms vibrate harmonically on a rigid slab, with imaginary modes and those under 50 cm⁻¹ raised to that, which understates the entropy of what is loosely bound.", "°C": [200, 300, 400], "forward": {"rev-vdW-DF2_zero_point_change_to_the_top_eV": -0.01, "rev-vdW-DF2_prefactor_over_the_top_at_300_°C_per_s": "3.0e+12", "log10_rate_constant_per_s": {"rev-vdW-DF2": [-3.3, -0.5, 1.4], "r²SCAN+rVV10": [-4.8, -1.8, 0.3], "optB88-vdW": [-3.3, -0.6, 1.4], "RPBE": [-3.7, -0.9, 1.1], "range": [1.5, 1.3, 1.1], "range_without_RPBE": [1.5, 1.3, 1.1]}}, "backward": {"rev-vdW-DF2_zero_point_change_to_the_top_eV": 0.0, "rev-vdW-DF2_prefactor_over_the_top_at_300_°C_per_s": "9.9e+11", "log10_rate_constant_per_s": {"rev-vdW-DF2": [1.9, 3.7, 4.9], "r²SCAN+rVV10": [1.5, 3.4, 4.6], "optB88-vdW": [1.4, 3.2, 4.5], "RPBE": [-0.6, 1.6, 3.1], "range": [2.5, 2.1, 1.8], "range_without_RPBE": [0.5, 0.5, 0.4]}}}, "in_rev-vdW-DF2": {"apart": {"HfCl4*": "Hf to 3 Hf and 2 Si; Cl to 1 Hf (×3)", "Si*": "Si to 3 Hf and 2 Si", "HfCl3*": "Hf to 3 Hf and 2 Si; Cl to 1 Hf (×2)", "SiCl*": "Si to 2 Hf and 1 Si; Cl to 1 Hf"}, "along_the_path": {"before": {"eV_against_the_top_on_the_structures_mesh": -1.16, "parting_Hf1–Cl5_Å": 2.36, "forming_Cl5–Si6_Å": 4.22, "bonded": "Hf to 3 Hf and 2 Si; Cl to 1 Hf (×3); Si to 2 Hf and 2 Si"}, "top": {"eV_against_the_top_on_the_structures_mesh": 0.0, "parting_Hf1–Cl5_Å": 3.77, "forming_Cl5–Si6_Å": 2.15, "bonded": "Hf to 3 Hf and 2 Si; Cl to 1 Hf (×3); Si to 2 Hf and 1 Si"}, "after": {"eV_against_the_top_on_the_structures_mesh": -0.03, "parting_Hf1–Cl5_Å": 4.55, "forming_Cl5–Si6_Å": 2.1, "bonded": "Hf to 3 Hf and 2 Si; Cl to 1 Hf (×3); Si to 2 Hf and 1 Si"}}, "at_the_top": {"bonds_to_the_slab_Å": {"Hf1–Si(s)": [2.6, 2.94], "Hf1–Hf(s)": [3.13, 3.29, 3.38], "Cl2–Hf(s)": [2.59], "Cl3–Hf(s)": [2.75], "Cl4–Hf(s)": [2.65], "Si6–Si(s)": [2.44], "Si6–Hf(s)": [2.63, 2.77]}, "own_bonds_Å": {"Hf1–Cl2": 2.48, "Hf1–Cl3": 2.43, "Hf1–Cl4": 2.46, "Cl5–Si6": 2.15}, "bader_charge_e": -0.8, "bader_charges_e": {"Hf1": 1.7, "Cl2": -0.66, "Cl3": -0.66, "Cl4": -0.68, "Cl5": -0.73, "Si6": 0.23}, "work_function_eV": {"clean": 4.4, "with_it": 4.76}, "d_band_centre_of_the_bonded_atoms_when_clean_eV": 1.41, "largest_move_of_a_slab_atom_Å": 0.26, "wavenumbers_cm-1": "46i 53 60 68 87 102 121 130 147 151 155 174 187 227 271 286 289 446", "structure_Å": "Hf1 0.00 0.00 1.61; Cl2 -0.81 2.25 2.25; Cl3 2.24 0.87 2.01; Cl4 0.88 -2.20 2.28; Cl5 -3.33 0.24 3.35; Si6 -4.18 0.72 1.43; Si(s) -0.17 -0.42 -0.95; Hf(s) 2.15 0.88 -0.73; Hf(s) 1.47 -2.38 -0.29; Hf(s) -0.90 2.28 -0.34; Si(s) -2.42 -0.05 -0.06; Hf(s) -4.21 2.07 -0.82; Hf(s) -4.82 -1.24 -0.41"}}, "run_times": ["a search for a fragment's poses with the learned potential PET-MAD (53 atoms): 531 s on 16 vCPUs (AMD EPYC).", "a search for a step's saddles with the learned potential PET-MAD (54 atoms): 515 s on 16 vCPUs (AMD EPYC).", "rev-vdW-DF2 search for a saddle and its ends in our DFT code, with the learned potential PET-MAD choosing the steps (54 atoms): 762 s on 16 vCPUs (AMD EPYC).", "rev-vdW-DF2 relaxation of a slab in our DFT code (48 atoms): 69 s on 16 vCPUs (Intel Xeon).", "rev-vdW-DF2 single point on a slab in our DFT code, with a search for lower electronic states, 3 runs (48 to 54 atoms): 25 to 248 s each on 16 vCPUs (AMD EPYC, Intel Xeon).", "r²SCAN+rVV10 single point on a slab in our DFT code, with a search for lower electronic states, 2 runs (48 to 54 atoms): 90 to 328 s each on 16 vCPUs (AMD EPYC, Intel Xeon).", "optB88-vdW single point on a slab in our DFT code, with a search for lower electronic states, 2 runs (48 to 54 atoms): 38 to 50 s each on 16 vCPUs (AMD EPYC).", "RPBE single point on a slab in our DFT code, with a search for lower electronic states, 2 runs (48 to 54 atoms): 24 s each on 16 vCPUs (AMD EPYC).", "searches for saddles and their ends with a learned potential, and not DFT (54 atoms): 36 s on one shared H100.", "rev-vdW-DF2 force constants of an adsorbate by finite differences in our DFT code (54 atoms): 364 s on 16 vCPUs (AMD EPYC)."]}